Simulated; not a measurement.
{"material": "amorphous Nb₀.₈B₀.₂O₂.₃ on GaN", "family": "amorphous insulators on GaN and silicon carbide", "design": {"channel": "GaN", "host": "Nb", "guest": "B", "share": 0.2, "nitrogen": 0}, "what": "one cell of amorphous Nb₀.₈B₀.₂O₂.₃", "formula": "Nb24B6O69", "method": "Quenched from the melt with the learned potential PET-MAD, which also gave the vibrations, and relaxed with its cell in r²SCAN (our DFT code). The gap with vibrations is from one snapshot, so its difference from the gap at rest is noisy. A gap is at Γ. It passes over one filled level for every 20 anions, and up to as many empty ones that are spread over fewer than ten atoms. The number of empty levels that are passed over is 0 in r²SCAN, 0 in HSE06, and in dielectric-dependent PBE0 0 at rest and 1 in the snapshot. So those four gaps may not all end on the same level. With no empty level passed over in each, and the same filled ones, the gaps would be 3.41, 4.43, 5.38 and 5.05 eV. Our DFT code is version 0.2.0, and VASP is version 6.6.1, in our patched build r10. PET-MAD gives forces in two ways, as the gradient of its energy and by a quicker direct prediction, which needn't agree with it. This cell was quenched with the gradient, and the glasses in the method's own check against measurements with the direct forces. The optical permittivity is from r²SCAN in VASP.", "check_against_measurements": {"summary": "Barriers for holes were compared with 18 photoemission values from three groups, mostly of simple oxides on GaN. A change of insulator within one group's values was 0.63 eV off, against 1.03 eV for predicting no change, but among the metal oxides alone it was hardly better than predicting no change. Barriers for electrons failed the same check (1.6 eV off, no better than no change), and oxynitrides, the interface's own dipole and the other properties are unchecked.", "properties": {"barrier for holes": {"bar": "missed, with an error in a change of 0.63 eV, where 0.5 was allowed and predicting no change gives 1.03", "least_change_taken_as_resolved": "0.65 eV"}}, "failed": {"barrier for electrons": "an error in a change of 1.63 eV, against a bar of 0.50 and 1.60 for predicting no change"}}, "known_limit": "Against 12 measured cases on GaN and SiC, ten of this method's conduction edges were within about 0.8 eV, as often high as low. MgO's was about 3 eV too low, and that of an oxide of Al and Ti 1.5 eV too high. So a change in the barrier for electrons between insulators was no better than predicting none.", "caveats": ["By our own rule, a cell is partly crystallised if its cations' strongest Bragg peak is over half a perfect crystal's. Glassy ones have 0.15 to 0.4 of it, and some lie between.", "The hybrid's gaps of these glasses can miss those of real films by about 2 eV either way. Silica's is 9.9 eV against a measured 8.9 (Afanas'ev and Stesmans, 2000), and MgO's barriers on GaN are 2.3 eV for holes and 0.1 for electrons, against a measured 1.2 and 2.8 (Supardan and colleagues, 2019)."], "quench_ps": 14.1, "partly_crystallised": false, "density_g_cm3": 3.477, "optical_permittivity_zz": 3.7, "gap_ev": {"r2scan": 3.408, "hse06": 4.433, "dielectric_dependent_pbe0": 5.379, "dielectric_dependent_pbe0_with_vibrations": 5.128}, "cations": {"B": {"anions_around": 3.167, "median_bond_angstrom": 1.368}, "Nb": {"anions_around": 5.125, "median_bond_angstrom": 1.923}}, "largest_force_left_ev_angstrom": 0.046, "structure_from_learned_potential": {"lattice_angstrom": [[11.818, 0.0, 0.0], [0.0, 11.818, 0.0], [0.0, 0.0, 11.818]], "sites_fractional": [["O", 0.0562, 0.7897, 0.0882], ["Nb", 0.8127, 0.1657, 0.4918], ["Nb", 0.7067, 0.5073, 0.271], ["Nb", 0.1091, 0.555, 0.2522], ["O", 0.3785, 0.5265, 0.0303], ["O", 0.074, 0.0076, 0.1676], ["O", 0.6561, 0.5591, 0.816], ["Nb", 0.1196, 0.8671, 0.2257], ["B", 0.3276, 0.2739, 0.1396], ["O", 0.4687, 0.1132, 0.3838], ["O", 0.7437, 0.1503, 0.8378], ["O", 0.3984, 0.8813, 0.6443], ["Nb", 0.2592, 0.2326, 0.6261], ["Nb", 0.3469, 0.3714, 0.8957], ["O", 0.6732, 0.2447, 0.5081], ["O", 0.4056, 0.3152, 0.6139], ["O", 0.8019, 0.5915, 0.6548], ["O", 0.3086, 0.509, 0.8259], ["Nb", 0.5552, 0.3385, 0.5672], ["O", 0.9092, 0.4091, 0.7278], ["Nb", 0.81, 0.7855, 0.2855], ["B", 0.6031, 0.6528, 0.8534], ["O", 0.1673, 0.6292, 0.9382], ["O", 0.8119, 0.4884, 0.4215], ["O", 0.9509, 0.8391, 0.2938], ["O", 0.9237, 0.0312, 0.4705], ["O", 0.8025, 0.8192, 0.112], ["O", 0.4932, 0.3472, 0.4077], ["O", 0.2537, 0.4909, 0.2397], ["Nb", 0.8174, 0.2099, 0.2308], ["O", 0.1347, 0.7013, 0.2874], ["O", 0.6055, 0.7244, 0.5863], ["Nb", 0.5519, 0.8733, 0.6135], ["O", 0.6014, 0.2782, 0.7201], ["O", 0.3076, 0.2639, 0.7978], ["O", 0.1534, 0.9568, 0.8459], ["O", 0.2942, 0.1932, 0.2124], ["Nb", 0.578, 0.0095, 0.3131], ["O", 0.4883, 0.6658, 0.8451], ["O", 0.7918, 0.7205, 0.4363], ["O", 0.7532, 0.384, 0.8972], ["O", 0.6674, 0.7367, 0.9004], ["Nb", 0.6997, 0.8559, 0.0034], ["O", 0.641, 0.9999, 0.004], ["O", 0.6234, 0.5733, 0.3856], ["O", 0.9041, 0.5846, 0.9073], ["B", 0.9246, 0.3627, 0.6225], ["O", 0.1491, 0.3211, 0.6537], ["O", 0.4132, 0.6601, 0.2371], ["B", 0.004, 0.077, 0.1083], ["O", 0.966, 0.429, 0.5374], ["O", 0.9998, 0.785, 0.8701], ["Nb", 0.0315, 0.6718, 0.985], ["O", 0.2839, 0.0712, 0.6914], ["O", 0.9573, 0.1688, 0.1599], ["O", 0.132, 0.8929, 0.6159], ["O", 0.7382, 0.1466, 0.1098], ["O", 0.4694, 0.8971, 0.2828], ["O", 0.7275, 0.1159, 0.3356], ["Nb", 0.4136, 0.5084, 0.1744], ["O", 0.0328, 0.5608, 0.1163], ["O", 0.7635, 0.0561, 0.6108], ["O", 0.1446, 0.9351, 0.3749], ["O", 0.5628, 0.8056, 0.0936], ["O", 0.7668, 0.3616, 0.2227], ["Nb", 0.3881, 0.2411, 0.347], ["Nb", 0.7696, 0.021, 0.7621], ["Nb", 0.2481, 0.9221, 0.7168], ["O", 0.576, 0.5028, 0.1746], ["O", 0.9394, 0.01, 0.7464], ["B", 0.6306, 0.1055, 0.0678], ["O", 0.28, 0.2548, 0.4526], ["O", 0.7004, 0.896, 0.301], ["Nb", 0.3332, 0.663, 0.8878], ["O", 0.7917, 0.6273, 0.2218], ["Nb", 0.0718, 0.9967, 0.4994], ["O", 0.9818, 0.0493, 0.9978], ["Nb", 0.9953, 0.9434, 0.8772], ["O", 0.5816, 0.1899, 0.9949], ["O", 0.2689, 0.8689, 0.1847], ["Nb", 0.7092, 0.6132, 0.5278], ["O", 0.5024, 0.3741, 0.9], ["O", 0.6315, 0.9302, 0.7396], ["O", 0.5653, 0.076, 0.1724], ["O", 0.2903, 0.3015, 0.0355], ["O", 0.581, 0.9539, 0.4891], ["O", 0.1393, 0.124, 0.539], ["Nb", 0.8129, 0.5103, 0.8058], ["O", 0.0039, 0.4911, 0.3539], ["O", 0.6123, 0.4809, 0.583], ["O", 0.4139, 0.3405, 0.1935], ["Nb", 0.4211, 0.7975, 0.1621], ["Nb", 0.6363, 0.2802, 0.8736], ["B", 0.9252, 0.4654, 0.4371], ["O", 0.8937, 0.2416, 0.3769], ["O", 0.3526, 0.7536, 0.0182], ["O", 0.8167, 0.9146, 0.8898], ["O", 0.2798, 0.7713, 0.7909], ["O", 0.8885, 0.2549, 0.6032]]}, "structure_after_r2scan": {"lattice_angstrom": [[11.609, -0.211, -0.008], [-0.211, 11.985, 0.054], [-0.008, 0.054, 11.67]], "sites_fractional": [["O", 0.0592, 0.8052, 0.0743], ["Nb", 0.8258, 0.171, 0.4874], ["Nb", 0.7013, 0.5094, 0.2849], ["Nb", 0.1126, 0.5824, 0.2625], ["O", 0.3769, 0.5203, 0.0273], ["O", 0.0638, 0.021, 0.1631], ["O", 0.6544, 0.5584, 0.8314], ["Nb", 0.1235, 0.885, 0.2106], ["B", 0.323, 0.2716, 0.1436], ["O", 0.4776, 0.1049, 0.3911], ["O", 0.7554, 0.1466, 0.8358], ["O", 0.4004, 0.8727, 0.6405], ["Nb", 0.2592, 0.231, 0.6286], ["Nb", 0.3405, 0.3638, 0.8974], ["O", 0.6925, 0.2545, 0.5124], ["O", 0.4063, 0.3181, 0.6149], ["O", 0.8043, 0.5901, 0.6664], ["O", 0.3004, 0.4975, 0.824], ["Nb", 0.5618, 0.333, 0.5689], ["O", 0.9049, 0.4036, 0.7321], ["Nb", 0.8125, 0.7877, 0.289], ["B", 0.5997, 0.6524, 0.859], ["O", 0.1542, 0.6199, 0.9355], ["O", 0.8132, 0.5018, 0.4367], ["O", 0.9602, 0.8367, 0.2902], ["O", 0.9262, 0.0328, 0.4606], ["O", 0.8043, 0.8045, 0.1093], ["O", 0.5081, 0.3373, 0.4078], ["O", 0.248, 0.5054, 0.2445], ["Nb", 0.809, 0.2225, 0.2276], ["O", 0.1592, 0.7269, 0.2769], ["O", 0.6078, 0.7188, 0.6019], ["Nb", 0.5569, 0.8665, 0.617], ["O", 0.59, 0.2503, 0.7194], ["O", 0.2942, 0.2544, 0.8014], ["O", 0.1598, 0.9446, 0.8459], ["O", 0.3064, 0.1788, 0.2085], ["Nb", 0.5754, 0.9987, 0.3137], ["O", 0.4833, 0.6616, 0.8409], ["O", 0.7896, 0.728, 0.4433], ["O", 0.7405, 0.3697, 0.8939], ["O", 0.6616, 0.7383, 0.9065], ["Nb", 0.7074, 0.8606, 0.0032], ["O", 0.6925, 0.0095, 0.0387], ["O", 0.6148, 0.5692, 0.4029], ["O", 0.8972, 0.5724, 0.9198], ["B", 0.9317, 0.3611, 0.6275], ["O", 0.1529, 0.3236, 0.6442], ["O", 0.4183, 0.6676, 0.2213], ["B", 0.9913, 0.081, 0.0963], ["O", 0.9717, 0.4326, 0.5433], ["O", 0.9908, 0.7767, 0.8622], ["Nb", 0.023, 0.6729, 0.984], ["O", 0.2921, 0.0621, 0.6876], ["O", 0.9352, 0.168, 0.1409], ["O", 0.1323, 0.8929, 0.6073], ["O", 0.7019, 0.1952, 0.1105], ["O", 0.4658, 0.886, 0.2884], ["O", 0.7276, 0.1229, 0.3312], ["Nb", 0.4075, 0.514, 0.1755], ["O", 0.0256, 0.5833, 0.1315], ["O", 0.7653, 0.0571, 0.6027], ["O", 0.1537, 0.9504, 0.3634], ["O", 0.5478, 0.8369, 0.0732], ["O", 0.7735, 0.376, 0.2381], ["Nb", 0.3981, 0.2296, 0.346], ["Nb", 0.7801, 0.0233, 0.7546], ["Nb", 0.2521, 0.9161, 0.7106], ["O", 0.5718, 0.5008, 0.1851], ["O", 0.9501, 0.0033, 0.7391], ["B", 0.6255, 0.1045, 0.0705], ["O", 0.2887, 0.2431, 0.4505], ["O", 0.708, 0.9007, 0.2921], ["Nb", 0.3245, 0.6527, 0.8793], ["O", 0.7857, 0.6309, 0.2335], ["Nb", 0.0753, 0.998, 0.4911], ["O", 0.9803, 0.0472, 0.9851], ["Nb", 0.0003, 0.9343, 0.8737], ["O", 0.5616, 0.1452, 0.9717], ["O", 0.2744, 0.8984, 0.159], ["Nb", 0.7113, 0.6141, 0.538], ["O", 0.4975, 0.355, 0.9037], ["O", 0.6345, 0.9323, 0.7415], ["O", 0.5569, 0.0666, 0.1716], ["O", 0.2804, 0.2996, 0.04], ["O", 0.5912, 0.9404, 0.4872], ["O", 0.1386, 0.1232, 0.5448], ["Nb", 0.8057, 0.4995, 0.8136], ["O", 0.0083, 0.5351, 0.377], ["O", 0.6198, 0.4717, 0.599], ["O", 0.3984, 0.3471, 0.2041], ["Nb", 0.4116, 0.8073, 0.1475], ["Nb", 0.6271, 0.2552, 0.8716], ["B", 0.9293, 0.4868, 0.4527], ["O", 0.9055, 0.2465, 0.3686], ["O", 0.3385, 0.7407, 0.014], ["O", 0.817, 0.9105, 0.8815], ["O", 0.2724, 0.757, 0.7799], ["O", 0.9091, 0.2509, 0.6034]]}, "run_times": ["r²SCAN and HSE06 on the channel's crystal in our DFT code (4 atoms): 11 s on 16 vCPUs (Intel Xeon).", "melt and quench of the insulator on the channel with PET-MAD, 10 runs (289 atoms): 1,001 to 1,635 s each on 16 vCPUs (AMD EPYC, Intel Xeon).", "r²SCAN relaxation of the stack in our DFT code, 10 runs (379 atoms): 459 to 835 s each on 16 vCPUs (AMD EPYC, Intel Xeon).", "melt, quench and vibrations of the glass with PET-MAD, on its energy's gradient, 6 runs (99 atoms): 3,394 to 3,894 s each on 4 vCPUs (AMD EPYC).", "r²SCAN relaxation of the glass in our DFT code, 6 runs (99 atoms): 163 to 403 s each on 16 vCPUs (AMD EPYC).", "levels of the glass in our DFT code, once with HSE06 and twice with dielectric-dependent PBE0, 6 runs (99 atoms): 235 to 502 s each on 16 vCPUs (AMD EPYC)."]}